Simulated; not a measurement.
{"formula": "YTiSbO6", "space_group": "P312", "property": "lattice thermal conductivity", "of": {"temperature_K": 600}, "method": {"name": "the phonons' Boltzmann equation with three-phonon, four-phonon and isotope scattering, and wave-like tunnelling between branches, on forces from r²SCAN", "program": "The DFT code, phono3py 4.13 and FourPhonon 1.3, with our own scripts for the force constants", "known_error": "In our test of r²SCAN near 300 K on 44 crystals that are bonded in three dimensions, it lay typically 13% above single crystals' measured values and 50% above polycrystals', and one in ten was off by a factor of 2."}, "notes": ["The crystal is taken as perfectly ordered, and any mixing of its elements on one kind of site, as in a solid solution, would usually lower the conductivity, and greatly if their masses differ widely.", "The conductivity is a mean over directions, for the perfect lattice as it is at 0 K, whether or not that survives to this temperature.", "The force constants were fitted to the forces in 158 randomly displaced supercells, with Born charges found by perturbation theory with r²SCAN.", "The strongest bonds set the cubic forces' share, which says little of a loosely held atom.", "The carriers' medians are weighted by the heat that each mode carries, and that of the free path needn't be the product of the other two. These medians follow whichever modes still carry the heat, so more scattering can raise them.", "Branches are counted from the lowest at each wavevector.", "The phonons' mesh has 1,331 wavevectors, and a listed mode's share of the heat is that of all its equivalent wavevectors together. The modes nearest Γ also stand for the longer waves that the mesh misses, so their shares, and those of the lowest frequencies, depend on the mesh.", "Tunnelling between branches is in the conductivity, and is left out of the shares of the heat and of the medians.", "Wavevectors q are in the reciprocal axes of the conventional cell.", "The values leave out spin–orbit coupling.", "The remaining notes are on the crystal's structure and ground state.", "In a wide-gap oxide of Ti, V, Nb, Ta, Mo or W, the gap in r²SCAN is typically 0 to 15% below the measured edge of absorption, by our tests."], "values": {"conductivity_W_per_m_K": 4.3, "conductivity_by_axis_W_per_m_K": {"a": 4.6, "b": 4.6, "c": 3.6}, "isotopically_pure_conductivity_W_per_m_K": 4.3, "conductivity_in_100_nm_grains_W_per_m_K": 3.3, "conductivity_by_axis_within_one_100_nm_grain_W_per_m_K": {"a": 3.5, "b": 3.5, "c": 2.9}, "frequency_below_which_heat_is_carried_in_100_nm_grains_cm-1": {"50%": 87, "90%": 236}, "percent_of_heat_by_the_lowest_three_branches_in_100_nm_grains": 73, "lattice_thermal_diffusivity_mm2_per_s": 1.4, "isochoric_heat_capacity_MJ_per_m3_K": 3.05, "heat_carriers": {"median_free_path_nm": 18, "median_speed_km_per_s": 3.3, "median_lifetime_ps": 4.7, "percent_of_heat_capacity_that_carries_half_the_heat": 0.78}, "frequency_below_which_heat_is_carried_cm-1": {"50%": 74, "90%": 203}, "percent_of_heat_by_frequency_cm-1": {"0 to 50": 26, "50 to 100": 45, "100 to 150": 14, "150 to 200": 5, "200 to 250": 4, "250 to 300": 1, "300 to 350": 2, "over 350": 4}, "percent_of_heat_by_branch": {"1": 30, "2": 24, "3": 26, "4": 4, "5": 2, "6": 2, "7 to 27": 12}, "modes_that_carry_the_most_heat": [{"branch": 3, "at": "q = (1/11, 0, 0)", "equivalent_wavevectors": 6, "frequency_cm-1": 51, "speed_km_per_s": 7.5, "lifetime_ps": 18, "percent_of_heat": 7.8}, {"branch": 1, "at": "q = (1/11, 0, 1/11)", "equivalent_wavevectors": 12, "frequency_cm-1": 32, "speed_km_per_s": 3.5, "lifetime_ps": 41, "percent_of_heat": 6.8}, {"branch": 3, "at": "q = (0, 0, 1/11)", "equivalent_wavevectors": 2, "frequency_cm-1": 37, "speed_km_per_s": 5.8, "lifetime_ps": 37, "percent_of_heat": 3.3}, {"branch": 3, "at": "q = (1/11, 0, 1/11)", "equivalent_wavevectors": 12, "frequency_cm-1": 64, "speed_km_per_s": 6.9, "lifetime_ps": 5.2, "percent_of_heat": 3.2}, {"branch": 2, "at": "q = (1/11, 0, 1/11)", "equivalent_wavevectors": 12, "frequency_cm-1": 35, "speed_km_per_s": 4.2, "lifetime_ps": 14, "percent_of_heat": 3.2}, {"branch": 1, "at": "q = (1/11, 0, 0)", "equivalent_wavevectors": 6, "frequency_cm-1": 22, "speed_km_per_s": 3.2, "lifetime_ps": 34, "percent_of_heat": 2.8}, {"branch": 2, "at": "q = (1/11, 0, 0)", "equivalent_wavevectors": 6, "frequency_cm-1": 30, "speed_km_per_s": 4.4, "lifetime_ps": 15, "percent_of_heat": 2.3}, {"branch": 3, "at": "q = (1/11, 1/11, 0)", "equivalent_wavevectors": 6, "frequency_cm-1": 88, "speed_km_per_s": 7.2, "lifetime_ps": 6.3, "percent_of_heat": 1.9}], "heat_capacity_weighted_anharmonic_linewidth_percent_of_frequency": 3.8, "cubic_forces_at_classical_thermal_displacements_percent_of_harmonic": 21, "four_phonon_percent_of_heat_carrying_phonons_scattering": 7, "tunnelling_percent_of_conductivity": 11}, "structure": {"cell": {"a": 5.17, "c": 4.86}, "sites": [["Y", "1a", 0, 0, 0], ["Ti", "1d", "1/3", "2/3", 0.5], ["Sb", "1f", "2/3", "1/3", 0.5], ["O", "6l", 0.002, 0.3625, 0.2784]], "relaxed_in": "r²SCAN", "starting_structure": "a calculated one, made by putting other elements into a structure from the Materials Project or the Crystallography Open Database and relaxing it with the learned potential PET-OMat"}, "ground_state": {"method": "r²SCAN", "program": "dft", "energy_above_hull_meV_per_atom": 20, "magnetic_order": "none"}, "notes_on_the_results": {"notes": ["The conductivity would be 7% higher without four-phonon scattering, and 1% higher in the relaxation-time approximation.", "Our own correction for the longest sound waves, which phono3py's mesh samples poorly, gives 11% of the conductivity.", "The grains' walls are taken to scatter every phonon. The conductivity in grains includes 0.46 W/(m K) of tunnelling, which was calculated again with the walls' scattering added to the modes' widths. The values by axis within one grain include tunnelling.", "Tunnelling isn't calculated again for the mean values without four-phonon scattering and with one isotope of each element, but is held at 0.46 W/(m K).", "By the fitted force constants, the lowest optical mode at Γ is 117 cm⁻¹, moving the atoms mostly along c, with 44% of its kinetic energy on Sb, 41% on Ti and 13% on Y; and the lowest mode of the waves that double the cell, at L, is 56 cm⁻¹, with 54% of its kinetic energy on Y, 21% on Sb, 14% on Ti and 11% on O. A mode can be low because its atoms are heavy, so these shares needn't show which atom is held most loosely.", "A separate calculation of its harmonic spectrum, by frozen waves, found no imaginary mode at its own wavevectors."]}, "run_times": {"this_property": ["Drawing of randomly displaced supercells: 2 s on 4 vCPUs (AMD EPYC).", "r²SCAN single point, 150 runs: from 5 s (27 atoms, 12 k-points) to 63 s (36 atoms, 12 k-points) on 4 vCPUs, summing to 36 min.", "r²SCAN single point, 12 runs (45 atoms, 12 k-points): 6 to 15 s each on 16 vCPUs, summing to 1.8 min.", "r²SCAN DFPT permittivity and Born charges with their ground state (9 atoms, 96 k-points, further k-points of its own for the field's response): 16 s on 4 vCPUs (Intel Xeon Platinum 8488C).", "phono3py and FourPhonon, phonon Boltzmann transport with three-phonon scattering and randomly sampled four-phonon processes, after a fit of force constants to given forces (9 atoms, 1,331 three-phonon q-points): 4.5 min on 16 vCPUs (AMD EPYC).", "Together these used 4.1 vCPU-hours."]}}